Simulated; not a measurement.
{"formula": "SrPtAu11", "space_group": "C2/m", "property": "plasma frequency and Fermi velocity", "method": {"name": "r²SCAN", "program": "The DFT code and BoltzTraP2 26.3.1", "known_error": "In our tests on 28 metals, its plasma frequencies missed the measured ones by 13% in the median and were mostly too high, most of all in the magnets Fe and FeSn, at 1.7 and 2.6 times the measured."}, "notes": ["BoltzTraP2 interpolated the bands from 1845 irreducible k-points. The sums over the Fermi surface are at 300 K, without spin–orbit coupling. The plasma frequency is Drude's, unscreened. All electrons are taken to have one mean free path λ, which isn't calculated. Correlations that make electrons heavier are left out."], "values": {"plasma_frequency_eV": 4.87, "rms_fermi_velocity_1e5_m_per_s": 8.21, "resistivity_times_mean_free_path_1e-16_ohm_m2": 18.1, "lowest_plasma_frequency_eV": 3.84, "highest_plasma_frequency_eV": 5.38, "resistivity_times_mean_free_path_along_best_axis_1e-16_ohm_m2": 15.2, "resistivity_times_mean_free_path_along_worst_axis_1e-16_ohm_m2": 26.2}, "structure": {"cell": {"a": 5.692, "b": 13.256, "c": 7.13, "beta": 111.84}, "sites": [["Sr", "2a", 0, 0, 0], ["Pt", "2c", 0, 0, 0.5], ["Au", "2d", 0, 0.5, 0.5], ["Au", "4e", 0.25, 0.25, 0], ["Au", "8j", 0.1095, 0.3917, 0.2179], ["Au", "8j", 0.1542, 0.1729, 0.3504]], "relaxed_in": "r²SCAN", "starting_structure": "a calculated one from the Alexandria database"}, "ground_state": {"method": "r²SCAN", "program": "dft", "energy_above_hull_meV_per_atom": 12, "magnetic_order": "none"}, "notes_on_the_results": {"notes": ["The plasma frequency is 5.38 eV along b, 5.25 at 9° from the normal to the ab plane and 3.84 at 9° from a, with a root mean square of 4.87. On their own k-mesh, these sums have 0.26 states per eV and atom at the Fermi level.", "The resistivity times λ is 15.2 × 10⁻¹⁶ Ω m² along b, 16.2 at 8° from the normal to the ab plane and 26.2 at 8° from a, with a harmonic mean of 18.1."]}, "run_times": {"this_property": ["r²SCAN single point with band energies, 9 runs (13 atoms, 240 k-points): from 26 s (bands at 114 k-points) to 53 s (bands at 615 k-points) on 16 vCPUs (AMD EPYC), summing to 6.3 min.", "BoltzTraP2, band interpolation and Boltzmann transport, 4 runs (13 atoms, 5 bands): from 7 s (114 irreducible k-points) to 19 s (1,845 irreducible k-points) on 4 vCPUs (AMD EPYC), summing to 42 s.", "Together these used 1.7 vCPU-hours."]}}